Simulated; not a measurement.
{"formula": "BaPd", "space_group": "P6_3/mmc", "property": "electric field gradients and quadrupole couplings", "method": {"name": "r²SCAN", "program": "our DFT code", "known_error": "In our tests on 74 crystals, 83 quadrupole couplings of various elements lay typically 10% from the measured ones, and within 25% four times in five, though small ones can be far off."}, "notes": ["The gradients are for atoms at rest. Vzz is the tensor's principal value of largest size. A coupling is the size of eQVzz/h, for the isotope's tabulated quadrupole moment Q (Stone, IAEA, INDC(NDS)-0833, 2021).", "The gradient at Pd is what is left of large parts that cancel. In our repeats of gradients over 0.3 × 10²¹ V/m² that passed our other checks, our DFT code's and VASP's sizes differed by over a quarter at 3 of 36 sites of Pd and 12 of 55 of Pt."], "caution": "Some of these results are doubtful; see the notes after them.", "values": {"sites": {"Ba": {"Vzz_1e21_V_per_m2": 10.1, "asymmetry": 0.0, "Vzz_axis": "along c", "isotope": "137Ba", "quadrupole_coupling_size_MHz": 57.8, "highest_NQR_line_MHz": 28.9}, "Pd": {"Vzz_1e21_V_per_m2": -15.4, "asymmetry": 0.0, "isotope": "105Pd", "quadrupole_coupling_size_MHz": 246, "highest_NQR_line_MHz": 73.9}}}, "structure": {"cell": {"a": 5.1, "c": 5.528}, "sites": [["Ba", "2c", "1/3", "2/3", 0.25], ["Pd", "2a", 0, 0, 0]], "relaxed_in": "r²SCAN", "starting_structure": "a calculated one from the Materials Project"}, "ground_state": {"method": "r²SCAN", "program": "our DFT code", "energy_above_hull_meV_per_atom": 0, "magnetic_order": "none"}, "notes_on_the_results": {"notes": ["At Pd, a coarser mesh of k-points may change the gradient by up to a quarter, or by 0.04 × 10²¹ V/m² where it is small."]}, "run_times": {"this_property": ["Our DFT code, r²SCAN single point with electric field gradients (4 atoms, 9,680 k-points): 12 s on 16 vCPUs (AMD EPYC).", "Our DFT code, r²SCAN single point with electric field gradients (4 atoms, 3,840 k-points): 16 s on 4 vCPUs (AMD EPYC).", "Together these used 4.3 vCPU-minutes."]}}